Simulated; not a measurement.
{"formula": "CaB2O(OH)6·2H2O", "space_group": "P-1", "property": "point defect", "of": {"defect": "O vacancy", "site": ["O", "2i", 0.3016, 0.3845, 0.6995]}, "method": {"name": "r²SCAN+rVV10 supercell at one k-point, searched from several starting structures in PBEsol, corrected for its size, and set against HSE06's band edges", "program": "VASP 6.6.1, with our DFT code for the band edges and the permittivity, and pydefect 0.10.1 for the correction", "known_error": "Seven anion vacancies' levels were 0.6 eV from measured ones on average; formation energies were 0.5 eV off for Schottky and Frenkel pairs, nearly all in halides, and a like calculation of neutral oxygen vacancies was 0.8 eV off."}, "notes": ["Only the nearest neighbours are listed, so longer bonds may be left out.", "The remaining notes are on the crystal's structure and ground state.", "The gap in r²SCAN+rVV10 is typically 20 to 30% too narrow, by our tests."], "caution": "Some of these results are doubtful; see the notes after them.", "structure": {"cell": {"a": 6.451, "b": 7.709, "c": 8, "alpha": 68.81, "beta": 68.27, "gamma": 74.08}, "sites": [["Ca", "2i", 0.0952, 0.501, 0.2366], ["H", "2i", 0.0873, 0.1766, 0.6062], ["H", "2i", 0.1525, 0.7513, 0.4205], ["H", "2i", 0.2106, 0.1952, 0.0451], ["H", "2i", 0.1781, 0.8999, 0.0422], ["H", "2i", 0.2625, 0.9954, 0.2731], ["H", "2i", 0.3063, 0.934, 0.4763], ["H", "2i", 0.3805, 0.982, 0.6937], ["H", "2i", 0.4078, 0.2663, 0.7043], ["H", "2i", 0.3975, 0.4197, 0.4464], ["H", "2i", 0.5083, 0.3243, 0.9939], ["B", "2i", 0.1244, 0.8219, 0.8435], ["B", "2i", 0.3499, 0.4991, 0.7926], ["O", "2i", 0.0138, 0.7068, 0.4422], ["O", "2i", 0.1186, 0.0944, 0.1175], ["O", "2i", 0.1522, 0.6461, 0.8058], ["O", "2i", 0.2061, 0.784, 0.006], ["O", "2i", 0.2412, 0.9692, 0.6814], ["O", "2i", 0.3016, 0.3845, 0.6995], ["O", "2i", 0.3557, 0.3832, 0.9857], ["O", "2i", 0.3619, 0.9123, 0.3503], ["O", "2i", 0.4319, 0.4363, 0.3124]], "relaxed_in": "r²SCAN+rVV10", "starting_structure": "a measured one from the Crystallography Open Database"}, "values": {"stable_charges": null, "transition_levels": null, "formation_energy_with_fermi_level_at_valence_band_top_eV": null, "formation_energy_with_fermi_level_in_mid_gap_eV": null}, "ground_state": {"method": "r²SCAN+rVV10", "program": "our DFT code", "energy_above_hull_meV_per_atom": 0, "magnetic_order": "none"}, "notes_on_the_results": {"notes": ["Charges from +2 to 0 were calculated, in a supercell of 132 atoms whose images lie 8.9 Å apart. There, at one mean-value k-point, away from Γ, VASP relaxed seven defect structures with PBEsol, and then, with r²SCAN+rVV10, the best at each charge that the defect held. A relaxation stops, often at its first step in the second functional, once it is predicted to gain under 4 meV more in the first or 8 meV in the second, and that gain is counted. One that runs out of steps may have up to 50 meV left. The size correction (after Kumagai and Oba) uses a static permittivity of 4.9 to 6.3 by axis. Of two sites it is on the one that is lowest at a charge of +2, by 0.35 eV in PBEsol. Its other charges were started only there, and on another site its levels may differ. Of the nine sites that O has, only three were calculated.", "The band edges are HSE06's, by our DFT code, 7.3 eV apart. Aligned by the mean electrostatic potential, HSE06's valence-band top lies 0.85 eV below r²SCAN+rVV10's, and its conduction-band bottom 0.56 eV above r²SCAN+rVV10's, whose gap is 5.87 eV with the supercell's settings. Unless it is said below, a deep level stays put while those edges move, so its depth changes by that edge's shift.", "The defect's levels aren't settled, since at a charge of +1 a run didn't finish or didn't settle.", "The study goes on without counting those runs of the defect, so none of the numbers below is settled. As the Fermi level rises through the gap, the defect's charge goes from +2 to 0. (+2/0) lies 2.89 eV above the valence-band top and 4.39 eV below the conduction-band bottom. It takes more than one electron at once (negative U), and there the charge +1 lies 1.92 eV higher.", "At a charge of +2, one H atom nearby moves 1.0 Å away from the site, and then has 1 O at 0.97 Å, while 2 other H atoms move 0.6 Å. At a charge of 0, one H atom nearby moves 1.1 Å, into the empty site, and then has 1 B at 1.27 Å.", "Formation energy, not settled: 2.29 eV with the Fermi level in mid-gap (−3.49 eV at the valence-band top and 2.29 eV at the conduction-band bottom), under the conditions of growth that favour the defect most, with a chemical potential, counted from the element at 0 K, of −1.83 eV for O, in equilibrium with H₂ gas at 1000 K and 1 bar and solid Ca₃[B₃O₃(OH)₆]₂·2H₂O. Under the conditions that favour it least, it costs 0.73 eV more. Where the energy is below zero, the defect would form until it had moved the Fermi level.", "At a charge of +1 at least one starting structure didn't settle, or rearranged the whole cell, and is left out. It didn't settle on every site, so a lower one may have been missed. No run was made at a negative charge, since the search stops where PBEsol shows no level of the defect's own for more electrons, so such a state isn't ruled out."]}, "run_times": {"this_property": ["Our DFT code, r²SCAN single point, 2 runs (44 atoms): 8 s (36 k-points) and 16 s (120 k-points) on 16 vCPUs (AMD EPYC).", "Our DFT code, r²SCAN single point with band energies, 2 runs (44 atoms, 36 k-points): 9 s (bands at 29 k-points) and 25 s (bands at 144 k-points) on 16 vCPUs (AMD EPYC).", "Our DFT code, HSE06 single point with band energies (44 atoms, 3×3×3 k-mesh, bands at 1 k-point): 2.5 min on 16 vCPUs (AMD EPYC).", "Our DFT code, r²SCAN single point with band energies (44 atoms, 64 k-points, bands at 4 k-points): 12 s on 16 vCPUs (AMD EPYC).", "Our DFT code, r²SCAN DFPT Γ-point phonons, permittivity and Born charges with their ground state (44 atoms, 36 k-points, further k-points of its own for the field's response): 1.8 min on 16 vCPUs (AMD EPYC).", "pydefect, finite-size charge corrections, 7 runs: 2 to 3 s each on 4 vCPUs (AMD EPYC), summing to 18 s.", "Its runs, timed or not, include those on the perfect crystal, and any on an element, but not those behind its hull of competing phases."]}}